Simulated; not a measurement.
{"formula": "C16H17ClO2Sn", "space_group": "Cc", "property": "Bader charges", "method": {"name": "r²SCAN+rVV10, with Bader's analysis of the density", "program": "our DFT code", "known_error": "In our tests on over 100 crystals, our DFT code's and VASP's mean charges of an element differed by 0.01 e in the median, and by about 0.3 e at most, in perchlorates, where our DFT code's match a calculation with all the electrons."}, "notes": ["Sites are numbered by element in the order of the structure's list, and are given only where an element's atoms differ by 0.05 e or more.", "A Bader charge is not an oxidation state: in a salt it's usually smaller, and in an alloy it also counts how the atoms share the space.", "Our own script averages the atoms' charges, and gives any maximum of the density on a bond between two like atoms of a non-metal or metalloid to those atoms.", "The values leave out spin–orbit coupling.", "The remaining notes are on the crystal's structure and ground state.", "The gap in r²SCAN+rVV10 is typically 20 to 30% too narrow, by our tests."], "values": {"mean_charges_e": {"Sn": 1.83, "H": 0.05, "C": 0.01, "O": -1.28, "Cl": -0.28}, "charges_of_unlike_sites_e": {"H1": 0.09, "H2": 0.06, "H3": 0.09, "H4": 0.06, "H5": 0.02, "H6": 0.04, "H7": 0.04, "H8": 0.02, "H9": 0.01, "H10": 0.04, "H11": 0.02, "H12": 0.04, "H13": 0.01, "H14": 0.04, "H15": 0.03, "H16": 0.12, "H17": 0.06, "C1": -0.38, "C2": -0.04, "C3": -0.04, "C4": -0.05, "C5": -0.04, "C6": -0.37, "C7": -0.05, "C8": -0.05, "C9": 0.0, "C10": -0.06, "C11": -0.05, "C12": -0.4, "C13": -0.04, "C14": -0.05, "C15": 0.08, "C16": 1.76}, "mean_basin_volumes_Å3": {"Sn": 15.8, "H": 6.9, "C": 11.2, "O": 15.8, "Cl": 31.8}}, "structure": {"cell": {"a": 11.899, "b": 12.24, "c": 10.725, "beta": 94.64}, "sites": [["Sn", "4a", 0.0041, 0.0581, -0.0009], ["H", "4a", -0.0244, 0.2138, 0.5441], ["H", "4a", 0.0021, 0.4353, 0.3574], ["H", "4a", 0.0522, 0.3429, 0.9168], ["H", "4a", 0.0894, 0.4825, 0.0835], ["H", "4a", 0.1446, 0.1052, 0.4553], ["H", "4a", 0.1617, 0.1489, 0.2262], ["H", "4a", 0.1602, 0.3043, 0.3731], ["H", "4a", 0.2012, 0.0213, 0.5781], ["H", "4a", 0.1988, 0.0375, 0.7989], ["H", "4a", 0.1992, 0.2973, 0.7762], ["H", "4a", 0.2601, 0.118, 0.9226], ["H", "4a", 0.2735, 0.4259, 0.6088], ["H", "4a", 0.3184, 0.0106, 0.3916], ["H", "4a", 0.3494, 0.0835, 0.6874], ["H", "4a", 0.3526, 0.2342, 0.536], ["H", "4a", 0.3419, 0.3109, 0.0988], ["H", "4a", 0.3849, 0.3884, 0.8012], ["C", "4a", 0.0062, 0.1948, 0.1218], ["C", "4a", 0.0031, 0.3683, 0.2915], ["C", "4a", 0.0926, 0.2071, 0.2169], ["C", "4a", 0.0916, 0.2938, 0.3009], ["C", "4a", 0.1326, 0.3843, 0.9279], ["C", "4a", 0.1628, 0.0205, 0.482], ["C", "4a", 0.1536, 0.4626, 0.0209], ["C", "4a", 0.2156, 0.3589, 0.8484], ["C", "4a", 0.239, 0.0343, 0.8939], ["C", "4a", 0.2576, 0.4851, 0.5342], ["C", "4a", 0.32, 0.4108, 0.862], ["C", "4a", 0.3418, 0.4893, 0.9553], ["C", "4a", 0.4175, 0.1424, 0.696], ["C", "4a", 0.4194, 0.228, 0.6111], ["C", "4a", 0.4277, 0.2839, 0.1264], ["C", "4a", 0.478, 0.3618, 0.2261], ["O", "4a", 0.0042, 0.0446, 0.6919], ["O", "4a", 0.4876, 0.3294, 0.3385], ["Cl", "4a", 0.42, 0.1447, 0.1745]], "relaxed_in": "r²SCAN+rVV10", "starting_structure": "a measured one from the Crystallography Open Database"}, "ground_state": {"method": "r²SCAN+rVV10", "program": "our DFT code", "energy_above_hull_meV_per_atom": 209, "magnetic_order": "none"}, "notes_on_the_results": {"notes": ["The basins leave out 4% of the cell, where the density is under 0.001 electrons per bohr³.", "The remaining notes are on the crystal's structure and ground state.", "Its volume ends 8% smaller than in the measured structure from which it began. The calculation leaves out thermal and zero-point expansion."]}, "run_times": {"this_property": ["Our DFT code, r²SCAN+rVV10 single point with Bader charges (74 atoms, 63 k-points): 61 s on 16 vCPUs (AMD EPYC)."]}}